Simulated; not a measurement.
{"formula": "Li8PbO6", "space_group": "R-3", "property": "lattice thermal conductivity", "of": {"temperature_K": 300}, "method": {"name": "the phonons' Boltzmann equation with three-phonon, four-phonon and isotope scattering, and wave-like tunnelling between branches, on forces from r²SCAN", "program": "The DFT code, phono3py 4.13 and FourPhonon 1.3, with our own scripts for the force constants", "known_error": "In our test of r²SCAN near 300 K on 7 crystals with such strongly damped phonons, it was typically a factor of 1.4 from the measured value, and mostly too low."}, "notes": ["The conductivity is a mean over directions, for the perfect lattice as it is at 0 K, whether or not that survives to this temperature.", "The force constants were fitted to the forces in 92 randomly displaced supercells, with Born charges found by perturbation theory with r²SCAN.", "The strongest bonds set the cubic forces' share, which says little of a loosely held atom.", "The carriers' medians are weighted by the heat that each mode carries, and that of the free path needn't be the product of the other two. These medians follow whichever modes still carry the heat, so more scattering can raise them.", "Branches are counted from the lowest at each wavevector.", "The phonons' mesh has 441 wavevectors, and a listed mode's share of the heat is that of all its equivalent wavevectors together. The modes nearest Γ also stand for the longer waves that the mesh misses, so their shares, and those of the lowest frequencies, depend on the mesh.", "Tunnelling between branches is in the conductivity, and is left out of the shares of the heat and of the medians.", "An element's sites are numbered in the order in which the structure lists them.", "Wavevectors q are in the reciprocal axes of the conventional cell.", "The vibrations are calculated without spin–orbit coupling, which can shift them with such heavy atoms.", "The remaining notes are on the crystal's structure and ground state.", "The gap in r²SCAN is typically 20 to 30% too narrow, by our tests."], "caution": "Some of these results are doubtful; see the notes after them.", "values": {"conductivity_W_per_m_K": 3.9, "conductivity_by_axis_W_per_m_K": {"a": 3.8, "b": 3.8, "c": 4.0}, "isotopically_pure_conductivity_W_per_m_K": 3.9, "conductivity_in_100_nm_grains_W_per_m_K": 2.9, "conductivity_by_axis_within_one_100_nm_grain_W_per_m_K": {"a": 2.9, "b": 2.9, "c": 3.1}, "frequency_below_which_heat_is_carried_in_100_nm_grains_cm-1": {"50%": 73, "90%": 269}, "percent_of_heat_by_the_lowest_three_branches_in_100_nm_grains": 84, "lattice_thermal_diffusivity_mm2_per_s": 1.2, "isochoric_heat_capacity_MJ_per_m3_K": 3.35, "heat_carriers": {"median_free_path_nm": 37, "median_speed_km_per_s": 3.6, "median_lifetime_ps": 7.9, "percent_of_heat_capacity_that_carries_half_the_heat": 0.36}, "frequency_below_which_heat_is_carried_cm-1": {"50%": 60, "90%": 175}, "percent_of_heat_by_frequency_cm-1": {"0 to 50": 38, "50 to 100": 47, "100 to 150": 4, "150 to 200": 2, "200 to 250": 2, "250 to 300": 2, "300 to 350": 1, "over 350": 5}, "percent_of_heat_by_branch": {"1": 23, "2": 35, "3": 31, "4": 1, "5": 1, "6": 1, "7 to 45": 9}, "modes_that_carry_the_most_heat": [{"branch": 2, "at": "q = (1/7, 0, 0)", "equivalent_wavevectors": 6, "frequency_cm-1": 43, "speed_km_per_s": 4.1, "lifetime_ps": 24, "percent_of_heat": 10.5}, {"branch": 3, "at": "q = (1/7, 0, 0)", "equivalent_wavevectors": 6, "frequency_cm-1": 60, "speed_km_per_s": 5.4, "lifetime_ps": 12, "percent_of_heat": 9.8}, {"branch": 3, "at": "q = (0, 1/7, 1/3)", "equivalent_wavevectors": 6, "frequency_cm-1": 74, "speed_km_per_s": 5.4, "lifetime_ps": 7.9, "percent_of_heat": 4.9}, {"branch": 3, "at": "q = (0, 0, 1/3)", "equivalent_wavevectors": 2, "frequency_cm-1": 44, "speed_km_per_s": 6.0, "lifetime_ps": 19, "percent_of_heat": 4.4}, {"branch": 3, "at": "q = (1/7, 0, 1/3)", "equivalent_wavevectors": 6, "frequency_cm-1": 73, "speed_km_per_s": 5.3, "lifetime_ps": 7.0, "percent_of_heat": 4.2}, {"branch": 2, "at": "q = (1/7, 0, 1/3)", "equivalent_wavevectors": 6, "frequency_cm-1": 44, "speed_km_per_s": 3.5, "lifetime_ps": 15, "percent_of_heat": 4.0}, {"branch": 1, "at": "q = (1/7, 0, 1/3)", "equivalent_wavevectors": 6, "frequency_cm-1": 42, "speed_km_per_s": 4.0, "lifetime_ps": 10, "percent_of_heat": 3.6}, {"branch": 2, "at": "q = (0, 1/7, 1/3)", "equivalent_wavevectors": 6, "frequency_cm-1": 44, "speed_km_per_s": 3.4, "lifetime_ps": 13, "percent_of_heat": 3.3}], "heat_capacity_weighted_anharmonic_linewidth_percent_of_frequency": 6.5, "cubic_forces_at_classical_thermal_displacements_percent_of_harmonic": 19, "four_phonon_percent_of_heat_carrying_phonons_scattering": 10, "tunnelling_percent_of_conductivity": 22}, "structure": {"cell": {"a": 5.521, "c": 15.626}, "sites": [["Li", "6c", 0, 0, 0.3491], ["Li", "18f", 0.0199, 0.3712, 0.8787], ["Pb", "3a", 0, 0, 0], ["O", "18f", 0.0083, 0.3559, 0.7507]], "relaxed_in": "r²SCAN", "starting_structure": "a measured one from the Crystallography Open Database"}, "ground_state": {"method": "r²SCAN", "program": "dft", "energy_above_hull_meV_per_atom": 0, "magnetic_order": "none"}, "notes_on_the_results": {"notes": ["The conductivity would be 10% higher without four-phonon scattering, and unchanged in the relaxation-time approximation.", "Our own correction for the longest sound waves, which phono3py's mesh samples poorly, gives 17% of the conductivity.", "The grains' walls are taken to scatter every phonon. The conductivity in grains includes 0.86 W/(m K) of tunnelling, which was calculated again with the walls' scattering added to the modes' widths. The values by axis within one grain include tunnelling.", "Tunnelling isn't calculated again for the mean values without four-phonon scattering and with one isotope of each element, but is held at 0.87 W/(m K).", "By the fitted force constants, the lowest optical mode at Γ is 172 cm⁻¹, with 71% of its kinetic energy on Li (60% on Li1 and 11% on Li2) and 29% on O; and the lowest mode of the waves that double the cell, at q = (1/2, 0, 1/2), is 81 cm⁻¹, with 71% of its kinetic energy on Pb, 17% on O and 12% on Li. A mode can be low because its atoms are heavy, so these shares needn't show which atom is held most loosely.", "At 300 K its phonons are strongly damped. Heat then also shifts their frequencies, which is left out, and can change the value by a third or more.", "A separate calculation of its harmonic spectrum, by frozen waves, found no imaginary mode at its own wavevectors."]}, "run_times": {"this_property": ["Drawing of randomly displaced supercells: 2 s on 4 vCPUs (AMD EPYC).", "r²SCAN single point, 42 runs: from 6 s (75 atoms, 6 k-points) to 11 s (75 atoms, 12 k-points) on 16 vCPUs (AMD EPYC), summing to 5.2 min.", "r²SCAN single point, 54 runs: from 9 s (60 atoms, 6 k-points) to 19 s (60 atoms, 2×2×2 k-mesh) on 4 vCPUs (AMD EPYC), summing to 11 min.", "r²SCAN DFPT permittivity and Born charges with their ground state (15 atoms, 4×4×4 k-mesh, further k-points of its own for the field's response): 8 s on 16 vCPUs (AMD EPYC).", "phono3py and FourPhonon, phonon Boltzmann transport with three-phonon scattering and randomly sampled four-phonon processes, after a fit of force constants to given forces (15 atoms, 441 three-phonon q-points): 6.2 min on 16 vCPUs (AMD EPYC).", "Together these used 3.9 vCPU-hours."]}}